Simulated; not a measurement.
{"formula": "Cs2Se3", "space_group": "Cmc2_1", "property": "Seebeck coefficient against doping and temperature", "of": {"carriers": "electrons"}, "method": {"name": "Boltzmann equation at a constant relaxation time, on r²SCAN's bands with spin–orbit coupling and without rVV10", "program": "The DFT code and BoltzTraP2 26.3.1", "known_error": "In our only tests with gaps over 1 eV in r²SCAN, on three oxides and TiCoSb, whose gaps reach 2.2 eV, it fell short of all 14 measured coefficients, typically by a third. Our checks add no k-points between the lines that a note describes, so a value can occasionally be off by several times what they show, above all where many bands cross near an edge, as in a supercell."}, "notes": ["Each mass is that of one parabolic band with as many electrons and the same conductivity or Seebeck coefficient. Those are of the electrons alone, and count the undoped crystal's own among them.", "While one sign of carrier conducts, the coefficient depends on how the relaxation time changes with energy, and not on its length. The second set of values has scattering in proportion to the density of states, which in doped crystals missed measurements by more, nearly always falling short, and sometimes had the wrong sign.", "The highest power factor is sought among the dopings of 10¹⁷ to 10²¹ per cm³ that give the coefficient the carriers' own sign, and leave the Fermi level within 0.5 eV of the gap.", "Doping only moves the Fermi level in the static crystal's bands, which is crude at 10²¹ per cm³. Phonon drag and polarons are left out, and whether the crystal can be so doped or so heated isn't calculated."], "caution": "Some of these results are doubtful; see the notes after them.", "values": {"net_doping_per_cm3": [1e+18, 1e+19, 1e+20, 1e+21], "seebeck_coefficient_microvolt_per_K": {"300 K": [-460, -266, -101, -21], "600 K": [-553, -356, -172, -42], "900 K": [-568, -408, -218, -61]}, "seebeck_coefficient_with_scattering_by_density_of_states_microvolt_per_K": {"300 K": [-413, -220, -64, -12], "600 K": [-499, -302, -122, -24], "900 K": [-530, -354, -167, -34]}, "seebeck_coefficient_by_axis_microvolt_per_K": {"a": {"300 K": [-459, -265, -101, -20], "600 K": [-553, -356, -172, -41], "900 K": [-577, -408, -218, -60]}, "b": {"300 K": [null, null, null, null], "600 K": [null, null, null, null], "900 K": [null, null, null, null]}, "c": {"300 K": [-461, -267, -103, -22], "600 K": [-556, -359, -175, -45], "900 K": [-560, -412, -222, -66]}}, "conductivity_over_relaxation_time_1e18_per_ohm_m_s": {"300 K": [0.054, 0.53, 5.1, 36], "600 K": [0.05, 0.5, 4.8, 35], "900 K": [0.059, 0.46, 4.4, 34]}, "conductivity_over_relaxation_time_by_axis_1e18_per_ohm_m_s": {"a": {"300 K": [0.099, 0.99, 9.3, 68], "600 K": [0.092, 0.92, 8.8, 66], "900 K": [0.11, 0.85, 8.2, 63]}, "b": {"300 K": [null, null, null, null], "600 K": [null, null, null, null], "900 K": [null, null, null, null]}, "c": {"300 K": [0.054, 0.53, 5.1, 39], "600 K": [0.051, 0.5, 4.9, 39], "900 K": [0.061, 0.48, 4.6, 37]}}, "undoped_seebeck_coefficient_microvolt_per_K": {"600 K": -787, "900 K": -572}, "undoped_seebeck_coefficient_with_scattering_by_density_of_states_microvolt_per_K": {"600 K": -876, "900 K": -593}, "undoped_seebeck_coefficient_by_axis_microvolt_per_K": {"a": {"600 K": -859, "900 K": -610}, "b": {"600 K": null, "900 K": null}, "c": {"600 K": -686, "900 K": -522}}, "undoped_conductivity_over_relaxation_time_1e18_per_ohm_m_s": {"600 K": 0.00059, "900 K": 0.028}, "undoped_conductivity_over_relaxation_time_by_axis_1e18_per_ohm_m_s": {"a": {"600 K": 0.001, "900 K": 0.051}, "b": {"600 K": null, "900 K": null}, "c": {"600 K": 0.00063, "900 K": 0.03}}, "undoped_carriers_of_each_sign_per_cm3": {"600 K": 1.1e+16, "900 K": 5.7e+17}, "fermi_level_above_the_conduction_band_bottom_eV": {"300 K": [-0.07, -0.01, 0.09, 0.39], "600 K": [-0.2, -0.08, 0.06, 0.39], "900 K": [-0.34, -0.18, 0.02, 0.38]}, "conductivity_mass_in_electron_masses": {"300 K": [0.53, 0.53, 0.56, 0.78], "600 K": [0.57, 0.57, 0.59, 0.8], "900 K": [0.61, 0.61, 0.63, 0.83]}, "seebeck_mass_in_electron_masses": {"300 K": [0.77, 0.77, 0.79, 0.69], "600 K": [0.79, 0.79, 0.81, 0.7], "900 K": [0.8, 0.8, 0.8, 0.7]}, "highest_power_factor_over_relaxation_time_1e10_W_per_m_K2_s": {"300 K": 5.4, "600 K": 14, "900 K": 23}, "doping_at_that_power_factor_per_cm3": {"300 K": 6e+19, "600 K": 2e+20, "900 K": 2e+20}, "seebeck_coefficient_at_that_power_factor_microvolt_per_K": {"300 K": -133, "600 K": -140, "900 K": -154}, "gap_of_these_bands_eV": 1.02}, "structure": {"cell": {"a": 7.907, "b": 11.497, "c": 8.147}, "sites": [["Cs", "4a", 0, 0.076, 0], ["Cs", "4a", 0, 0.4052, 0.2213], ["Se", "4a", 0, 0.2877, 0.6777], ["Se", "8b", 0.2375, 0.3328, 0.8463]], "relaxed_in": "r²SCAN+rVV10", "starting_structure": "a measured one from the Crystallography Open Database"}, "ground_state": {"method": "r²SCAN+rVV10", "program": "dft", "energy_above_hull_meV_per_atom": 0, "magnetic_order": "none"}, "notes_on_the_results": {"notes": ["The undoped crystal's own electrons and holes change the coefficient by 10 μV/K or more up to 10¹⁸ per cm³ at 900 K, and the second set's often at heavier doping and lower temperature too. Those values hang on the gap, and on giving electrons and holes the same relaxation time. r²SCAN usually makes a gap too narrow. HSE06 gives these bands a gap of 1.63 eV.", "The bands have a gap of 1.02 eV, against a gap of 1.04 eV without spin–orbit coupling.", "Within 0.3 eV of their bottom, the conduction bands have minima at the zone-boundary point k = (0, 1, 0) (one valley). Here k is in the reciprocal axes of the conventional cell. Valleys with a barrier of under 15 meV between them count as one. Where two bands cross, the interpolation can make the crossing look like a valley.", "The sums count the calculated bands' states within 1.2 eV of the band edges, with BoltzTraP2's limit on the Fermi function's argument (fd._FD_XMAX) set to 60. For the second set, our script finds the mean squared velocity at each energy in bins of 0.005 meV, on up to eight randomly shifted k-meshes.", "BoltzTraP2 interpolated the bands from 578 k-points that symmetry leaves distinct, and misses further points near the edges by about 1 meV. The crystal's lattice planes lie up to 8.1 Å apart, so each k-point near a band edge was put on a line of 16 across the zone, at right angles to those planes. As a check, the sums were repeated with lines of half as many, and with a Fourier series that is smoother from one line to the next, each time with other random shifts. That changes the given tables of Seebeck coefficients and conductivities by 4% or less, with a coefficient's size taken as at least 86 μV/K and at most 500. Any that it changes by over 5%, or doesn't give, is null, as is an axis's coefficient wherever its conductivity is. So is any mass or power factor that rests on one, or itself changes by over 10%, or whose best doping isn't settled.", "The undoped values hang on the gap, and the coefficient above all on the assumption that electrons and holes have the same relaxation time. At 600 K they hold only for a perfect crystal, since a real one's defects can outnumber so few carriers. At 300 K so few carriers cross the gap that they aren't given.", "The values without an axis are for grains of all orientations side by side. It can conduct under 5% as well along b as it does at best, so the coefficient there is of little use, and a few carriers of the other sign can set it.", "The remaining notes are on the crystal's structure and ground state.", "At its size, the gap in r²SCAN+rVV10 is typically 20 to 40% too narrow, by our tests, and can be under half the real one."]}, "run_times": {"this_property": ["r²SCAN single point, 2 runs (10 atoms): 20 s (36 k-points) and 43 s (128 k-points) on 4 vCPUs.", "r²SCAN single point with band energies, 2 runs (10 atoms, 36 k-points): 11 s (bands at 11 k-points) and 25 s (bands at 46 k-points) on 4 vCPUs.", "r²SCAN+SOC single point with band energies (10 atoms, 36 k-points, bands at 32 k-points): 5.8 min on 4 vCPUs (AMD EPYC 7R43).", "r²SCAN+SOC single point with band energies, 2 runs (10 atoms, 36 k-points): 5 s (bands at 76 k-points) and 6 s (bands at 133 k-points) on one H100 GPU.", "r²SCAN+SOC single point with band energies, 2 runs (10 atoms, 36 k-points): 4.4 min (bands at 191 k-points) and 4.7 min (bands at 192 k-points) on 16 vCPUs (Intel Xeon).", "BoltzTraP2, band interpolation and Boltzmann transport, 3 runs (10 atoms, 16 bands): from 23 s (438 irreducible k-points) to 25 s (578 irreducible k-points) on 4 vCPUs (AMD EPYC), summing to 72 s.", "BoltzTraP2, band interpolation and search for valleys (10 atoms, 16 bands, 201 irreducible k-points): 2 s on 4 vCPUs (Intel Xeon).", "Together these used 3.0 vCPU-hours and 10 s of an H100."]}}